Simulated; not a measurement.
{"formula": "Mg3Al4", "space_group": "R-3m", "property": "orbital make-up of the electronic states", "method": {"name": "r²SCAN, with Löwdin's projections of the states", "program": "our DFT code", "known_error": "In our tests on 61 crystals, our DFT code and VASP agreed within 0.05 eV on a centre and 1 point on a share nine times in ten, but another choice of orbitals often changes a share by 10 to 60% of itself, and typically moves a centre by 0.1 eV, or by 0.3 for an early metal's d and 0.7 for a metal's p."}, "notes": ["Our DFT code projects the states on free atoms' orbitals, made orthogonal by Löwdin's method, and our own script averages over energy, so counts and shares are approximate.", "A shell's centre is the mean energy of the middle 80% of its filled states, over all its element's atoms, and its marks are the means around their 10% and 90% points. Its count includes its share of the bonds, so a formally empty shell has one too.", "Energies are from the Fermi level, and states are counted down to −17 eV. A shell may have gaps between its marks, so its centre is a mean and needn't be a level. Weight in a distant band can pull a mark far out, and the centre too.", "Densities of states are of both spins, and are converged to about 5%, except beside narrow peaks and in dips. Those at the Fermi level are averaged over about 0.1 eV, so beside a steep edge they take in its tail."], "caution": "Some of these results are doubtful; see the notes after them.", "values": {"filled_shells": {"Al 3p": {"electrons_per_atom": 2.7, "centre_eV": -3.4, "lower_mark_eV": -6.9, "upper_mark_eV": -0.8}}, "states_at_the_fermi_level_per_eV_per_atom": 0.34, "mean_states_per_eV_per_atom_in_ranges_from_the_fermi_level": {"−1.5 to 0 eV": 0.34, "−0.3 to 0 eV": 0.34, "0 to 0.3 eV": 0.32, "0 to 1.5 eV": 0.44}, "shares_at_the_fermi_level_percent": {"Al 3p": 52, "the rest": 48}, "states_at_the_fermi_level_per_eV_per_atom_of_its_element": {"Al 3p": 0.3}}, "structure": {"cell": {"a": 4.656, "c": 21.553}, "sites": [["Mg", "3a", 0, 0, 0], ["Mg", "6c", 0, 0, 0.4309], ["Al", "6c", 0, 0, 0.1701], ["Al", "6c", 0, 0, 0.2987]], "relaxed_in": "r²SCAN", "starting_structure": "a calculated one from the Open Quantum Materials Database"}, "ground_state": {"method": "r²SCAN", "program": "our DFT code", "energy_above_hull_meV_per_atom": 98, "magnetic_order": "none"}, "notes_on_the_results": {"notes": ["Within 1.5 eV of the Fermi level the density of states, per eV and atom and averaged over about 0.1 eV, is highest (0.49) at +0.55 eV. Within 1.5 eV of the Fermi level it is lowest (0.32) at +0.10 eV.", "The rest of the states lies in shells that aren't named, such as most elements' outer s, or in no orbital, as between the atoms. At the Fermi level it is so large that the named shells are a poor description. Most metals' empty p shells aren't projected on, so their neighbours' counts and shares take in part of that weight."]}, "run_times": {"this_property": ["Our DFT code, r²SCAN single point with density of states (7 atoms, 9×9×9 k-mesh, 17×17×17 k-mesh for the density of states): 18 s on 16 vCPUs (Intel Xeon)."]}}